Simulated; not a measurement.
{"formula": "InAl4S7", "space_group": "Pmn2_1", "property": "relaxed structure and formation energy", "method": {"name": "r²SCAN", "program": "dft", "known_error": "On compounds other than oxides and halides in our tests, it missed measured formation enthalpies by 0.06 eV per atom and volumes by 1.6% on average. Its competing phases and elements may have used any of our builds. Put on one zero, their energies agreed within 0.13 meV per atom in nine of ten, but about one magnetic run in fifty ended in another state."}, "notes": ["A learned potential took the relaxation's first steps, and DFT finished it. No distortion of lower symmetry was looked for, except any that an order of spins or orbitals brings, so the crystal may be unstable against one.", "The hull is built from a list of measured and predicted phases of these elements, in the same method. Most of those were relaxed by a learned potential and then loosely by DFT, which in a few left the potential's cell as it was.", "A label such as Al1 counts that element's sites, in the structure's order.", "Our list of phases has no other structure of this formula, so none was compared.", "Its gap is called direct or indirect in the zone of the magnetic cell, which is twice as large as the crystal's primitive cell and folds its bands.", "r²SCAN can choose the wrong magnetic order, or give one to a crystal that really has none."], "caution": "Some of these results are doubtful; see the notes after them.", "values": {"formation_energy_eV_per_atom": -1.088, "energy_above_hull_meV_per_atom": 69, "cohesive_energy_eV_per_atom": 4.21, "band_gap_eV": 1.02, "gap_is_direct": false, "least_direct_gap_eV": 1.05, "density_g_per_cm3": 2.55, "volume_Å3_per_atom": 24.3, "magnetic_order": "antiferromagnetic", "kind_of_order_is_decided_in_this_method": true, "net_moment_μB_per_formula_unit": 0.0, "dimensions_of_bonding": 3, "is_polar": true, "nearest_neighbours_Å": {"Al–S": 2.18, "In–S": 2.6}, "neighbours": {"In": "3 S (2 at 2.60 and 1 at 2.62 Å) [InS₃ trigonal pyramid]", "Al1 and Al2": "4 S at 2.18 to 2.31 Å [AlS₄ tetrahedron, angles 102 to 117°]", "S1 and S3": "2 Al at 2.26 to 2.28 Å (110 to 111° apart) and 1 In at 2.60 to 2.62 Å", "S2": "2 Al at 2.18 and 2.19 Å (109° apart)", "S4": "3 Al (1 at 2.29, 1 at 2.30 and 1 at 2.31 Å)"}, "shortest_distances_of_other_pairs_Å": {"Al–Al": 3.56, "In–Al": 3.92}, "lowest_mixture_of_other_formulas": [{"formula": "Al2S3", "space_group": "I4_1/amd", "share_of_atoms": 0.625, "formation_energy_eV_per_atom": -1.244, "structure_is_from": "the Materials Project"}, {"formula": "InAlS3", "space_group": "P6_1", "share_of_atoms": 0.208, "formation_energy_eV_per_atom": -1.016, "structure_is_from": "the Materials Project"}, {"formula": "InAlS2", "space_group": "I4/mcm", "share_of_atoms": 0.167, "formation_energy_eV_per_atom": -1.009, "structure_is_from": "OQMD"}], "energy_above_that_mixture_meV_per_atom": 69}, "structure": {"cell": {"a": 15.118, "b": 6.391, "c": 6.035}, "sites": [["In", "2a", 0, 0.0629, 0], ["Al", "4b", 0.1238, 0.3432, 0.4881], ["Al", "4b", 0.2446, 0.8214, 0.496], ["S", "2a", 0, 0.16, 0.5776], ["S", "4b", 0.1233, 0.6673, 0.6066], ["S", "4b", 0.126, 0.3202, 0.1105], ["S", "4b", 0.2448, 0.1621, 0.6153]], "relaxed_in": "r²SCAN", "before_relaxation": {"source": "a calculated one from the Alexandria database", "space_group": "Pmn2_1", "cell": {"a": 15.263, "b": 6.443, "c": 6.078}, "sites": [["In", "2a", 0, 0.0673, 0], ["Al", "4b", 0.1242, 0.3431, 0.4888], ["Al", "4b", 0.2441, 0.8211, 0.4979], ["S", "2a", 0, 0.1598, 0.5726], ["S", "4b", 0.1231, 0.6669, 0.6069], ["S", "4b", 0.1275, 0.3233, 0.1113], ["S", "4b", 0.2446, 0.1614, 0.6169]]}}, "notes_on_the_results": {"notes": ["Through its 3 S, In shares corners with 6 Al. Through its 4 S, Al1 shares corners with 2 In and 5 Al (Al–S–Al 109 to 112°). Through its 4 S, Al2 shares corners with 1 In and 6 Al (Al–S–Al 109 to 112°).", "The formation energy is relative to tetragonal In, fcc Al and orthorhombic S₈.", "Where a spin is spread over several atoms, as here, the gap in r²SCAN was typically about half of HSE06's in our tests."]}, "run_times": {"relaxation_and_ground_state": ["The learned potential PET-MAD, first guess at the structure, which DFT may not use (24 atoms): 10 s on 4 vCPUs (AMD EPYC).", "r²SCAN single point, 5 runs (24 atoms): from 16 s (24 k-points, light settings) to 38 s (18 k-points, spin-polarised) on 4 vCPUs (AMD EPYC), summing to 2.5 min.", "r²SCAN single point, 12 runs (spin-polarised): from 10 s (24 atoms, 36 k-points, light settings) to 32 s (48 atoms, 40 k-points) on 16 vCPUs (AMD EPYC), summing to 3.6 min.", "r²SCAN relaxation (24 atoms, 32 k-points, spin-polarised, 5 steps): 14 s on 16 vCPUs (AMD EPYC).", "r²SCAN single point with band energies, 2 runs (48 atoms, 40 k-points, spin-polarised): 81 s (bands at 39 k-points) and 94 s (bands at 36 k-points) on 16 vCPUs (AMD EPYC).", "Together these used 2.0 vCPU-hours."]}}